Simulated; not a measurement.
{"formula": "Cs2AlPu3O12", "space_group": "C2/m", "property": "orbital make-up of the electronic states", "method": {"name": "r²SCAN+U (U = 1 eV on Pu), with Löwdin's projections of the states", "program": "dft", "known_error": "We haven't tested it with a U on an f shell, and without a U another choice of orbitals often changes a share by 10 to 60% of itself, and typically moves a centre by 0.1 eV, or by 0.3 for an early metal's d and 0.7 for a metal's p."}, "notes": ["The DFT code projects the states on free atoms' orbitals, made orthogonal by Löwdin's method, and our own script averages over energy, so counts and shares are approximate.", "A shell's centre is the mean energy of the middle 80% of its filled states, over all its element's atoms, and its marks are the means around their 10% and 90% points. Its count includes its share of the bonds, so a formally empty shell has one too.", "What a shell has below the lowest energy that is counted, as in the 2s bands of N, O and F, is left out, so its count can be short.", "Energies are from the valence-band top, and states are counted down to −12 eV, or −17 for Cs 5p. A shell may have gaps between its marks, so its centre is a mean and needn't be a level. Weight in a distant band can pull a mark far out, and the centre too.", "The U lowers the filled states of the shell that it acts on and raises the empty ones, so these figures depend on its size.", "In reality the 5f states of Pu are much changed by spin–orbit coupling and by correlation, which are left out, so their figures are only a rough guide.", "The shares of the highest filled and the lowest empty state are means over any states that are degenerate with them. Those within 0.3 eV can differ, since a flatter band nearby can outweigh that state.", "The rest of the states lies in shells that aren't named, such as most elements' outer s, or in no orbital, as between the atoms. Most metals' empty p shells aren't projected on, so their neighbours' counts and shares take in part of that weight.", "The empty d shell of Cs isn't projected on, so the other atoms' shares take in part of that weight.", "The d shell of Pu is wide enough to take in part of the neighbours' states, so its weight in the filled states can be too high.", "These states are calculated without spin–orbit coupling, which would split Cs 5p.", "The remaining notes are on the crystal's structure and ground state.", "With spin–orbit coupling a gap in r²SCAN+U is usually too narrow, so it needn't be nearer the real one than the gap without.", "r²SCAN+U can choose the wrong magnetic order, or give one to a crystal that really has none.", "With a U, an order of the f orbitals can distort a crystal far more than it really does."], "caution": "The crystal's structure or ground state is in some doubt; see the notes after the results.", "values": {"filled_shells": {"Cs 5p": {"electrons_per_atom": 5.9, "centre_eV": -6.69, "lower_mark_eV": -6.9, "upper_mark_eV": -6.1}, "Al 3p": {"electrons_per_atom": 0.6, "centre_eV": -4.42, "lower_mark_eV": -5.5, "upper_mark_eV": -2.3}, "Pu 6d": {"electrons_per_atom": 1.6, "centre_eV": -3.5, "lower_mark_eV": -5.3, "upper_mark_eV": -2.1}, "Pu 5f": {"electrons_per_atom": 4.7, "centre_eV": -1.99, "lower_mark_eV": -3.4, "upper_mark_eV": -0.5}, "O 2p": {"electrons_per_atom": 4.5, "centre_eV": -2.49, "lower_mark_eV": -4.4, "upper_mark_eV": -0.7}}, "shares_within_0.3_eV_of_the_valence_band_top_percent": {"Pu 5f": 54, "O 2p": 42, "Pu 6d": 1, "the rest": 3}, "shares_within_0.3_eV_of_the_conduction_band_bottom_percent": {"Pu 5f": 78, "O 2p": 18, "Pu 6d": 1, "the rest": 3}, "shares_of_the_highest_filled_state_percent": {"Pu 5f": 57, "O 2p": 40, "the rest": 2}, "shares_of_the_lowest_empty_state_percent": {"Pu 5f": 76, "O 2p": 21, "the rest": 3}}, "structure": {"cell": {"a": 12.177, "b": 7.807, "c": 7.294, "beta": 119.88}, "sites": [["Cs", "4i", 0.3692, 0, 0.6183], ["Al", "2a", 0, 0, 0], ["Pu", "2c", 0, 0, 0.5], ["Pu", "4e", 0.25, 0.25, 0], ["O", "4i", 0.053, 0, 0.2884], ["O", "4i", 0.3252, 0, 0.0635], ["O", "8j", 0.1224, 0.1761, 0.0566], ["O", "8j", 0.1295, 0.1833, 0.664]], "relaxed_in": "r²SCAN+U (U = 1 eV on Pu)", "starting_structure": "a calculated one from the Alexandria database"}, "ground_state": {"method": "r²SCAN+U", "program": "dft", "energy_above_hull_meV_per_atom": 83, "magnetic_order": "antiferromagnetic"}, "notes_on_the_results": {"notes": ["The highest energy at which Cs 5p holds most of the states is −6.52 eV, with no empty range between that and the next filled states.", "The remaining notes are on the crystal's structure and ground state.", "The crystal's relaxation began in space group R-3m with 18 atoms in the primitive cell, and didn't keep that symmetry.", "The ground state's moments on plutonium are the spins alone, without the orbital moments that spin–orbit coupling brings. The real moments on plutonium, and their order, may be quite different, or they may vanish.", "The electrons with a U may settle in several states, and this is the lowest that a search found in this cell.", "The ground state's band edges weren't searched for again with spin–orbit coupling, so its gap with that may be too wide."]}, "run_times": {"this_property": ["r²SCAN+U single point with density of states (36 atoms, 48 k-points, 405-point k-mesh for the density of states, spin-polarised): 4.5 min on 16 vCPUs (Intel Xeon)."]}}